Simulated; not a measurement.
{"material": "amorphous W₆₂Ni₁₄Nb₁₃Mo₁₁", "nominal_atomic_percent": {"Mo": 11.0, "Nb": 13.0, "Ni": 14.0, "W": 62.0}, "how_its_cells_were_made": "The learned potential PET-MAD-S 1.6 cooled 6 melts of about 100 atoms (starting temperature 2700 to 3200 K) at 21 to 68 K/ps, with its pressure corrected to DFT's, to 45% of their starting temperature, and then to 300 K in a few ps. VASP, in r²SCAN at one k-point, without spin, then relaxed each glass's atoms and volume at 0 K. So fast a quench leaves more disorder than a real glass has, and the composition may really crystallise or unmix.", "cell": "Number 5 of 5. One cell's values scatter about the glass's.", "atoms_in_the_cell": {"Mo": 11, "Nb": 14, "Ni": 14, "W": 63}, "structure": {"method": "A learned potential's quench, relaxed in r²SCAN by VASP.", "cubic_cell_side_angstrom": 11.726, "positions_angstrom": {"Mo": [[9.63, 8.94, 9.81], [0.89, 8.38, 1.23], [11.13, 10.44, 7.64], [2.51, 2.24, 4.32], [11.61, 1.03, 3.9], [7.36, 10.84, 4.67], [2.29, 3.66, 0.3], [6.34, 1.56, 4.81], [11.11, 5.97, 9.31], [0.75, 11.39, 1.16], [8.9, 1.54, 4.64]], "Nb": [[0.77, 2.67, 6.3], [2.34, 6.61, 8.58], [8.34, 8.0, 4.81], [1.19, 0.89, 8.39], [1.0, 6.96, 3.97], [9.24, 6.01, 6.98], [8.78, 9.17, 7.2], [3.77, 1.94, 9.73], [6.7, 5.14, 7.35], [7.87, 4.47, 4.66], [5.05, 4.09, 4.92], [6.23, 3.61, 9.8], [10.98, 3.88, 11.47], [0.21, 5.41, 1.83]], "Ni": [[10.73, 7.99, 5.21], [6.26, 6.39, 5.19], [6.21, 10.25, 0.58], [2.41, 0.03, 3.06], [0.96, 9.26, 5.71], [5.04, 5.51, 2.3], [9.13, 11.24, 8.99], [5.64, 8.2, 11.02], [3.64, 4.6, 10.2], [2.09, 7.29, 6.23], [4.38, 6.69, 6.82], [10.12, 3.57, 5.63], [4.28, 6.17, 0.04], [3.68, 11.54, 7.97]], "W": [[8.08, 0.24, 7.01], [5.14, 11.08, 2.71], [7.07, 9.76, 9.6], [1.85, 9.61, 8.24], [8.4, 11.3, 11.47], [1.59, 11.56, 5.8], [10.45, 1.16, 6.91], [3.97, 6.78, 4.3], [5.75, 2.03, 7.37], [10.28, 1.14, 0.77], [4.54, 1.97, 2.69], [4.22, 4.3, 7.87], [4.36, 8.96, 8.74], [6.91, 0.86, 9.51], [1.54, 3.9, 9.04], [8.12, 2.78, 0.14], [5.87, 1.26, 0.21], [5.21, 8.19, 1.83], [2.95, 9.34, 3.71], [9.92, 3.07, 2.69], [3.01, 8.21, 10.84], [10.29, 10.66, 5.27], [4.87, 10.94, 10.44], [10.04, 7.81, 2.46], [9.75, 11.23, 2.77], [9.51, 1.81, 9.82], [8.96, 5.26, 1.43], [2.59, 4.84, 5.81], [0.14, 5.45, 6.6], [6.73, 5.77, 0.19], [8.22, 2.94, 7.36], [6.9, 3.57, 2.35], [3.26, 2.12, 6.88], [7.76, 7.1, 9.47], [7.7, 9.52, 2.49], [4.93, 3.69, 0.57], [5.2, 6.45, 9.37], [0.92, 2.33, 1.95], [0.42, 8.5, 10.2], [6.49, 8.01, 7.13], [2.81, 4.44, 2.96], [10.08, 5.75, 4.14], [10.75, 3.55, 8.24], [10.41, 6.88, 11.64], [5.64, 8.92, 4.58], [11.51, 7.88, 7.52], [11.27, 11.16, 10.28], [0.42, 4.06, 4.11], [7.98, 8.16, 0.34], [4.21, 0.07, 5.17], [10.39, 9.72, 0.65], [2.29, 11.05, 10.4], [7.53, 0.88, 2.27], [1.41, 6.0, 11.14], [0.84, 1.78, 10.84], [0.29, 9.78, 3.35], [5.9, 10.64, 7.11], [3.62, 9.26, 6.24], [8.71, 4.68, 9.81], [2.87, 6.86, 1.84], [3.21, 0.97, 0.65], [3.21, 9.9, 1.13], [7.16, 6.69, 2.86]]}}, "density": {"method": "The volume that VASP's r²SCAN gave after the learned potential's quench.", "known_error": "Against 31 measured amorphous metals it was 3% high on average, and its root-mean-square error in a change was 9%.", "g_per_cm3": 15.2}, "resistivity": {"method": "Calculated by the Kubo–Greenwood formula, in r²SCAN without spin, by our plane-wave PAW DFT code, at 500 eV on a shifted 3×3×3 mesh. The formula's delta function is broadened to a half-width of 0.1 eV at 1/e of its height. The conductivity is averaged over the axes. The structure is VASP's relaxed one, with no thermal motion, so the temperature enters only by the Fermi function. Spin–orbit coupling, localisation beyond the cell, and a real sample's impurities, voids and surfaces are left out.", "known_error": "It narrowly missed our bar on 93 measured amorphous metals with under 40% of Mn, Fe and Co. It was about 10% low on average, and the root-mean-square error of the logarithm was 26% (32% among films), against 53% for one constant. By a split made afterwards, the 71 that are based on transition metals give 21% against 28%, with 83% of clearly different pairs in the right order, where our bar is 85%. All ten that measure over 300 µΩ cm came out at 0.4 to 0.7 of that. Only one of the 93 held nitrogen, and none was a boride or phosphide of an early transition metal.", "at_300_k_microohm_cm": 126.0, "at_other_broadenings_microohm_cm": {"0.05 eV": 126.0, "0.2 eV": 125.0, "0.4 eV": 125.0}, "notes_on_the_results": {"cautions": ["Among the checked alloys that were calculated at 100 to 200 µΩ cm, one constant did as well as this method (22%), so a small difference from another such alloy may not be real."]}}, "density_of_states": {"method": "Our sums over the same levels, in r²SCAN without spin, by our plane-wave PAW DFT code, each broadened by exp(−x²/s²) with s = 0.15 eV, and counting both spins.", "known_error": "It wasn't checked against measurements. A measured Sommerfeld coefficient is larger than the bare one, by the electrons' coupling to vibrations and spins.", "at_the_fermi_level_per_ev_and_atom": 0.77}, "run_times": ["r²SCAN ground state and Kubo–Greenwood sums in our DFT code (102 atoms): 351 s on 16 vCPUs (AMD EPYC)."]}